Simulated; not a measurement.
{"formula": "Li4Ba3P4", "space_group": "Immm", "property": "Bader charges", "method": {"name": "r²SCAN, with Bader's analysis of the density", "program": "our DFT code", "known_error": "In our tests on over 100 crystals, our DFT code's and VASP's mean charges of an element differed by 0.01 e in the median, and by about 0.3 e at most, in perchlorates, where our DFT code's match a calculation with all the electrons."}, "notes": ["Sites are numbered by element in the order of the structure's list, and are given only where an element's atoms differ by 0.05 e or more.", "A Bader charge is not an oxidation state: in a salt it's usually smaller, and in an alloy it also counts how the atoms share the space.", "Our own script averages the atoms' charges, and gives any maximum of the density on a bond between two like atoms of a non-metal or metalloid to those atoms."], "structure": {"cell": {"a": 4.597, "b": 6.99, "c": 15.492}, "sites": [["Li", "8l", 0, 0.3048, 0.3198], ["Ba", "2a", 0, 0, 0], ["Ba", "4j", 0.5, 0, 0.3693], ["P", "4h", 0, 0.161, 0.5], ["P", "4i", 0, 0, 0.2123]], "relaxed_in": "r²SCAN", "starting_structure": "a calculated one from the Alexandria database"}, "values": {"mean_charges_e": {"Li": 0.86, "Ba": 1.26, "P": -1.81}, "charges_of_unlike_sites_e": {"Ba1": 1.33, "Ba2": 1.22, "P1": -1.36, "P2": -2.25}, "mean_basin_volumes_Å3": {"Li": 4.0, "Ba": 27.0, "P": 38.0}}, "ground_state": {"method": "r²SCAN", "program": "our DFT code", "energy_above_hull_meV_per_atom": 0, "magnetic_order": "none"}, "notes_on_the_results": {"notes": ["The remaining notes are on the crystal's structure and ground state.", "At its size, the gap in r²SCAN is typically 20 to 40% too narrow, by our tests, and can be under half the real one."]}, "run_times": {"this_property": ["Our DFT code, r²SCAN single point with Bader charges (11 atoms, 160 k-points): 31 s on 4 vCPUs (Intel Xeon)."]}}